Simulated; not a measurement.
{"layers_of": "SiH", "formula": "SiH", "series": "Only the coverage changes.", "face": "Ti₅Si₃(0001)", "about": "Part of a network of reactions for the thermal atomic layer deposition of Ti5Si3 on itself. The slab was cut from the crystal at rev-vdW-DF2's lattice (a = 7.444, c = 5.105 Å), and is 7.7 Å thick, with its lowest 53% of atoms held and Si and Ti outermost. In rev-vdW-DF2 it had the lowest surface energy of 13 endings of 3 low-index faces that aren't polar, each in its smallest cell, at chemical potentials midway between those of the film's equilibria with its two neighbouring solids. It's a magnet in rev-vdW-DF2, with up to 0.3 μB on an atom, and the learned potentials that proposed its structures take no spin. In rev-vdW-DF2's tests of this slab with Cl, CO and an adatom, a finer k-mesh than the energies' moved an energy of adsorption by up to 0.005 eV (0.2%), and more held layers by 0.08 eV (3.8%), where the percentages are of those energies' mean size. The moments lie in the slab's held underside, and the calculated crystal has none. They vary by a few μB a cell with the method and the k-mesh, at little cost in energy. r²SCAN+rVV10 would make the clean slab a stronger magnet, and 10 meV an atom lower than without spin, but that state isn't used.", "method": "Plane-wave PAW DFT in our DFT code. rev-vdW-DF2 made the structures and vibrations, from starts that learned potentials proposed, and r²SCAN+rVV10, optB88-vdW and RPBE are single points on those structures. optB88-vdW is close kin to rev-vdW-DF2, so their agreement shows little. RPBE has no dispersion, so it binds large fragments too weakly, to the slab and to each other. A star marks what is adsorbed. Energies are electronic, with no zero-point energy unless they say so. PET-MAD ran with D3 dispersion. The slab is Ti54Si36, with its lowest 48 atoms held, in a cell of 1.44 nm² by 25 Å, with a dipole correction. Its k-mesh is 2×2 shifted for structures and 3×3 shifted for energies, which are extrapolated from a Gaussian smearing of 0.2 eV. Each energy had a search for lower electronic states. rev-vdW-DF2's also tested for a magnet, and the other methods have spin only where it found one. Each layer is the lowest that was found with every copy whole and touching the slab, and with no atom of the slab over about 1.8 Å from its site. It has to repeat with the cell, so an order that doesn't fit is missed. Copies may not come within bonding distance, of about 1.25 single bonds, except by metal, Si or B atoms, or as bare P. Nothing here tests a layer against breaking up, or against a compound of the film.", "known_errors": ["Against 9 binding energies of H, O and small molecules on Ru, Rh and Ir, derived from measurements, the mean absolute error was 0.33 eV (29% of the mean size) in rev-vdW-DF2, 0.49 (43%) in r²SCAN+rVV10, 0.33 (29%) in optB88-vdW and 0.29 (25%) in RPBE. In rev-vdW-DF2, all of them were too strong. RPBE's error is mostly that of NH₃ and two alkanes, which it binds too weakly or not at all. In rev-vdW-DF2, 7 differences between them of over 0.2 eV (0.61 on average) were 25% off, and 100% had the right sign. So rev-vdW-DF2 missed our pass mark (0.2 eV and 25%, with differences under 50% off and 85% right in sign). Trends between faces are barely tested. No measured case had a halogen, a precursor or a large ligand, or was on Mo or a compound.", "Against the 7 densest layers seen in vacuum on Ru and Rh, the mean absolute error was 0.10 of a layer (17% of the mean size) in rev-vdW-DF2, 0.14 (23%) in r²SCAN+rVV10, 0.10 (17%) in optB88-vdW and 0.08 (14%) in RPBE. Ours end where one more molecule binds by under 30 kT, partly at assumed temperatures, and Cl's and Br's were 56% and 31% too dense in rev-vdW-DF2, though slow sticking may limit the measured ones. Against 2 measured falls of binding with coverage on Ru, the mean absolute error was 0.18 eV (41% of the mean size) in rev-vdW-DF2, 0.15 (34%) in r²SCAN+rVV10, 0.18 (40%) in optB88-vdW and 0.07 (16%) in RPBE. So rev-vdW-DF2 met our pass mark (20% in the layers, and 0.2 eV and 50% in the falls). No measured case was of a large ligand, or on Mo or a compound.", "For 42 random fragments and faces, a search twice as long from another seed differed by 0.010 eV a copy on average over 216 counts (4% of their mean change with coverage), and 0.24 at worst, where no atom of the slab had moved by over 0.8 Å. Where one had, it was 0.037 eV a copy on average over 69 counts (11% of their mean change with coverage), and 0.23 at worst.", "In 54 random cases with no spin in the narrower cells, VASP's r²SCAN+rVV10 gave the changes in a copy's mean energy with coverage within 0.011 eV of this program's on average (2.4% of their mean size), and 0.05 eV at worst."], "search": "At each count the learned potential PET-MAD began 80 to 128 relaxations, of ordered and random arrangements and of changes to the lowest. Another learned potential also ranked the lowest, with short anneals. DFT relaxed up to 5 of each count, and a lower one may exist.", "reaction": "SiH4(g) → SiH* + 1.5 H2(g)", "how_to_read": "A further copy's energy is the mean for those added since the row before. Structures have z from the clean slab's highest atom. Distances between copies leave out H. Only the last listed copy vibrates, with everything else still, and it needn't be a typical one.", "clean_face_in_rev-vdW-DF2": {"sides_Å": [[12.89, 0.0], [-6.45, 11.17]], "repeats_of_its_smallest_cell": 3, "work_function_eV": 4.54, "highest_atoms_Å": "Ti 4.30 7.44 -1.13; Ti 4.30 0.00 -1.13; Ti -2.15 3.72 -1.13; Ti 2.15 3.72 -1.13; Ti -4.30 7.44 -1.14; Ti 8.60 0.00 -1.13; Ti 0.00 5.57 -0.20; Ti 6.45 9.29 -0.20; Ti 6.45 1.84 -0.20; Ti 4.82 4.66 -0.20; Ti -1.62 8.38 -0.20; Ti 11.27 0.94 -0.21; Ti 1.63 8.38 -0.20; Ti 1.63 0.94 -0.20; Ti 8.08 4.66 -0.20; Si 0.00 2.87 0.00; Si 6.45 6.60 0.00; Si 0.00 10.32 0.00; Si 2.49 6.01 0.00; Si -3.96 9.73 0.00; Si 8.94 2.28 0.00; Si 3.96 9.73 0.00; Si 3.96 2.28 0.00; Si -2.49 6.01 0.00"}, "layers": [{"copies": 1, "per_nm²": 0.7, "each_further_copy_eV": {"rev-vdW-DF2": -0.92, "r²SCAN+rVV10": -0.85, "optB88-vdW": -0.8, "RPBE": -0.44, "range": "0.48 eV, 64% of their mean size (0.12 eV without RPBE)", "signs": "agree"}, "in_rev-vdW-DF2": {"copies_by_their_bonds": {"H to 1 Ti; Si to 1 Si and 3 Ti": 1}, "bonds_to_the_slab_Å": {"H–Ti": "2.01", "Si–Si": "2.70", "Si–Ti": "2.42 to 2.90"}, "mean_bader_charge_e": -0.73, "work_function_eV": 4.62, "moment_of_the_cell_μB": {"clean": 2.07, "with_it": 2.8}, "largest_move_of_a_slab_atom_Å": 0.22, "the_last_copy's_wavenumbers_cm-1": "107 257 262 486 854 1740", "structure_Å": "Si 12.32 -0.29 1.58; H 12.74 -1.78 1.82"}}, {"copies": 4, "per_nm²": 2.8, "each_further_copy_eV": {"rev-vdW-DF2": -0.75, "r²SCAN+rVV10": -0.7, "optB88-vdW": -0.64, "RPBE": -0.33, "range": "0.42 eV, 69% of their mean size (0.11 eV without RPBE)", "signs": "agree"}, "mean_of_all_copies_eV": {"rev-vdW-DF2": -0.79, "r²SCAN+rVV10": -0.74, "optB88-vdW": -0.68, "RPBE": -0.36}, "in_rev-vdW-DF2": {"copies_by_their_bonds": {"H to 1 Ti; Si to 1 Si and 3 Ti": 3, "Si to 1 Si and 2 Ti": 1}, "bonds_to_the_slab_Å": {"H–Ti": "2.00 to 2.11", "Si–Si": "2.43 to 2.75", "Si–Ti": "2.42 to 3.09"}, "to_the_nearest_other_copy_Å": "2.29 to 6.43", "contacts_of_bonding_length_between_copies": {"Si–Si": 1}, "work_function_eV": 4.64, "moment_of_the_cell_μB": {"clean": 2.07, "with_it": 1.18}, "largest_move_of_a_slab_atom_Å": 0.23, "the_last_copy_is_bonded": "H to 1 Ti; Si to 1 Si and 3 Ti", "the_last_copy's_wavenumbers_cm-1": "115 254 265 485 837 1755", "structure_Å": "Si 6.41 4.34 1.62; H 4.91 4.56 1.91; Si 7.69 2.49 2.00; H 8.70 2.48 3.11; Si 5.87 10.86 1.61; H 6.32 9.38 1.84; Si 0.62 7.16 1.61; H 0.15 5.68 1.82"}}, {"copies": 6, "per_nm²": 4.2, "each_further_copy_eV": {"rev-vdW-DF2": -0.82, "r²SCAN+rVV10": -0.9, "optB88-vdW": -0.71, "RPBE": -0.61, "range": "0.29 eV, 38% of their mean size (0.19 eV without RPBE)", "signs": "agree"}, "mean_of_all_copies_eV": {"rev-vdW-DF2": -0.8, "r²SCAN+rVV10": -0.79, "optB88-vdW": -0.69, "RPBE": -0.44}, "in_rev-vdW-DF2": {"copies_by_their_bonds": {"Si to 1 Si and 2 Ti": 4, "Si to 3 Ti": 1, "H to 1 Ti; Si to 1 Si and 3 Ti": 1}, "bonds_to_the_slab_Å": {"H–Ti": "2.01", "Si–Si": "2.32 to 2.71", "Si–Ti": "2.43 to 2.95"}, "to_the_nearest_other_copy_Å": "2.24 to 5.76", "contacts_of_bonding_length_between_copies": {"Si–Si": 4}, "work_function_eV": 4.6, "moment_of_the_cell_μB": {"clean": 2.07, "with_it": 1.15}, "largest_move_of_a_slab_atom_Å": 0.21, "the_last_copy_is_bonded": "Si to 1 Si and 2 Ti", "the_last_copy's_wavenumbers_cm-1": "242 276 330 524 570 2070", "structure_Å": "Si -0.16 1.88 1.90; H 0.09 2.74 3.11; Si -6.22 10.85 1.69; H -6.23 10.11 3.00; Si 1.19 6.76 1.89; H 1.94 6.30 3.10; Si 0.01 8.81 1.91; H 0.00 9.70 3.12; Si 7.00 3.37 1.61; H 8.06 4.51 1.81; Si -1.17 6.76 1.88; H -1.95 6.30 3.09"}}, {"copies": 10, "per_nm²": 6.9, "each_further_copy_eV": {"rev-vdW-DF2": -0.75, "r²SCAN+rVV10": -0.79, "optB88-vdW": -0.6, "RPBE": -0.43, "range": "0.36 eV, 56% of their mean size (0.19 eV without RPBE)", "signs": "agree"}, "mean_of_all_copies_eV": {"rev-vdW-DF2": -0.78, "r²SCAN+rVV10": -0.79, "optB88-vdW": -0.65, "RPBE": -0.43}, "in_rev-vdW-DF2": {"copies_by_their_bonds": {"Si to 1 Si and 2 Ti": 9, "Si to 2 Si and 2 Ti": 1}, "bonds_to_the_slab_Å": {"Si–Si": "2.41 to 2.63", "Si–Ti": "2.47 to 2.69"}, "to_the_nearest_other_copy_Å": "2.36 to 2.88", "contacts_of_bonding_length_between_copies": {"Si–Si": 10}, "work_function_eV": 4.45, "moment_of_the_cell_μB": {"clean": 2.07, "with_it": 1.09}, "largest_move_of_a_slab_atom_Å": 0.16, "the_last_copy_is_bonded": "Si to 1 Si and 2 Ti", "the_last_copy's_wavenumbers_cm-1": "239 273 320 538 608 2062", "structure_Å": "Si 5.25 3.04 1.88; H 4.48 2.61 3.10; Si -0.04 1.42 1.88; H -0.05 2.32 3.09; Si -5.28 10.56 1.90; H -4.50 10.15 3.12; Si 1.25 6.76 1.88; H 2.05 6.32 3.07; Si 6.42 5.09 1.88; H 6.42 5.99 3.08; Si 0.13 8.85 1.91; H 0.17 9.72 3.14; Si 5.25 10.52 1.89; H 4.49 10.08 3.12; Si 7.62 3.04 1.89; H 8.37 2.61 3.12; Si 9.12 7.70 1.15; H 8.60 7.45 2.54; Si -1.13 6.84 1.90; H -1.85 6.35 3.12"}}, {"copies": 12, "per_nm²": 8.3, "each_further_copy_eV": {"rev-vdW-DF2": -0.05, "r²SCAN+rVV10": 0.04, "optB88-vdW": 0.15, "RPBE": 0.39, "range": "0.44 eV, 279% of their mean size (0.20 eV without RPBE)", "signs": "differ"}, "mean_of_all_copies_eV": {"rev-vdW-DF2": -0.66, "r²SCAN+rVV10": -0.65, "optB88-vdW": -0.52, "RPBE": -0.3}, "in_rev-vdW-DF2": {"copies_by_their_bonds": {"Si to 1 Si and 2 Ti": 8, "Si to 1 Si and 3 Ti": 2, "Si to 2 Si and 2 Ti": 1, "Si to 2 Ti": 1}, "bonds_to_the_slab_Å": {"Si–Si": "2.40 to 2.54", "Si–Ti": "2.50 to 2.83"}, "to_the_nearest_other_copy_Å": "2.35 to 2.89", "contacts_of_bonding_length_between_copies": {"Si–Si": 13}, "mean_bader_charge_e": -0.29, "work_function_eV": 4.48, "moment_of_the_cell_μB": {"clean": 2.07, "with_it": 1.04}, "largest_move_of_a_slab_atom_Å": 0.65, "the_last_copy_is_bonded": "Si to 2 Ti", "the_last_copy's_wavenumbers_cm-1": "242 257 275 568 586 2023", "structure_Å": "Si 5.28 3.02 1.87; H 4.47 2.56 3.05; Si -0.07 1.32 1.93; H -0.10 2.19 3.16; Si 1.65 4.06 1.21; H 2.18 3.71 2.56; Si -5.30 10.47 1.92; H -4.55 10.04 3.15; Si 1.20 6.83 1.92; H 2.04 6.48 3.12; Si 6.44 5.08 1.92; H 6.38 5.93 3.16; Si 10.57 4.59 1.37; H 10.64 3.75 2.63; Si 0.06 8.90 1.91; H 0.16 9.86 3.08; Si 5.23 10.43 1.87; H 4.44 9.97 3.07; Si 7.63 3.02 1.92; H 8.35 2.55 3.16; Si 9.20 6.94 1.34; H 8.51 7.43 2.59; Si -1.27 6.83 2.05; H -1.53 6.67 3.53"}}, {"copies": 16, "per_nm²": 11.1, "each_further_copy_eV": {"rev-vdW-DF2": -0.08, "r²SCAN+rVV10": 0.04, "optB88-vdW": 0.05, "RPBE": 0.37, "range": "0.45 eV, 333% of their mean size (0.13 eV without RPBE)", "signs": "differ"}, "mean_of_all_copies_eV": {"rev-vdW-DF2": -0.51, "r²SCAN+rVV10": -0.48, "optB88-vdW": -0.38, "RPBE": -0.13}, "in_rev-vdW-DF2": {"copies_by_their_bonds": {"Si to 1 Si and 2 Ti": 7, "Si to 2 Si and 3 Ti": 4, "Si to 1 Ti": 4, "Si to 2 Si and 2 Ti": 1}, "bonds_to_the_slab_Å": {"Si–Si": "2.36 to 2.92", "Si–Ti": "2.51 to 2.95"}, "to_the_nearest_other_copy_Å": "2.30 to 2.85", "contacts_of_bonding_length_between_copies": {"Si–Si": 16}, "mean_bader_charge_e": -0.23, "work_function_eV": 4.52, "moment_of_the_cell_μB": {"clean": 2.07, "with_it": 1.05}, "largest_move_of_a_slab_atom_Å": 0.47, "the_last_copy_is_bonded": "Si to 2 Si and 3 Ti", "the_last_copy's_wavenumbers_cm-1": "135 219 290 512 645 1946", "structure_Å": "Si -1.55 11.48 1.17; H -2.07 11.18 2.55; Si 7.75 3.12 1.97; H 8.44 2.67 3.22; Si 5.38 3.02 1.92; H 4.56 2.66 3.13; Si 8.99 -0.33 1.33; H 8.04 0.38 2.28; Si 0.18 8.87 2.00; H 0.28 9.82 3.16; Si 6.47 5.12 1.94; H 6.47 5.99 3.17; Si -5.19 10.54 1.93; H -4.17 10.22 3.00; Si -1.85 7.69 2.58; H -2.29 8.38 3.85; Si 10.99 0.24 2.60; H 10.52 0.92 3.85; Si -2.16 4.24 1.33; H -2.07 3.12 2.36; Si 0.08 1.42 1.95; H 0.36 2.45 3.02; Si 1.40 6.74 1.98; H 2.30 6.28 3.09; Si 5.69 9.40 2.59; H 6.05 8.65 3.84; Si 4.22 7.94 1.32; H 4.38 6.78 2.29; Si -0.69 5.71 2.58; H -0.36 4.95 3.84; Si 9.03 7.17 1.35; H 8.10 7.81 2.37"}}, {"copies": 18, "per_nm²": 12.5, "each_further_copy_eV": {"rev-vdW-DF2": -0.04, "r²SCAN+rVV10": -0.03, "optB88-vdW": 0.17, "RPBE": 0.43, "range": "0.47 eV, 281% of their mean size (0.21 eV without RPBE)", "signs": "differ"}, "mean_of_all_copies_eV": {"rev-vdW-DF2": -0.46, "r²SCAN+rVV10": -0.43, "optB88-vdW": -0.32, "RPBE": -0.07}, "in_rev-vdW-DF2": {"copies_by_their_bonds": {"Si to 1 Si and 2 Ti": 7, "Si to 1 Ti": 5, "Si to 2 Si and 3 Ti": 4, "Si to 2 Si and 2 Ti": 2}, "bonds_to_the_slab_Å": {"Si–Si": "2.37 to 2.85", "Si–Ti": "2.51 to 2.92"}, "to_the_nearest_other_copy_Å": "2.30 to 2.89", "contacts_of_bonding_length_between_copies": {"Si–Si": 21}, "mean_bader_charge_e": -0.22, "work_function_eV": 4.39, "moment_of_the_cell_μB": {"clean": 2.07, "with_it": 1.05}, "largest_move_of_a_slab_atom_Å": 0.67, "the_last_copy_is_bonded": "Si to 2 Si and 3 Ti", "the_last_copy's_wavenumbers_cm-1": "228 266 319 611 700 2006", "structure_Å": "Si -1.57 11.50 1.17; H -2.11 11.21 2.53; Si 7.69 3.04 2.00; H 8.40 2.61 3.25; Si 5.32 3.07 1.95; H 4.59 2.65 3.19; Si 8.99 -0.31 1.31; H 8.05 0.40 2.27; Si 0.18 8.99 1.96; H 0.21 9.86 3.19; Si 6.48 5.14 2.00; H 6.46 5.97 3.26; Si 2.72 4.06 1.17; H 2.21 3.73 2.53; Si -5.20 10.53 1.90; H -4.17 10.24 2.96; Si -1.84 7.73 2.56; H -2.27 8.35 3.86; Si 10.99 0.23 2.58; H 10.54 0.94 3.83; Si 9.48 5.47 2.56; H 9.14 5.28 4.01; Si -1.94 4.06 1.32; H -1.91 2.99 2.39; Si 0.08 1.40 1.89; H 0.34 2.44 2.96; Si 1.43 6.84 1.96; H 2.19 6.42 3.19; Si 5.69 9.40 2.58; H 6.07 8.66 3.83; Si 4.22 7.95 1.31; H 4.36 6.77 2.27; Si -0.68 5.71 2.56; H -0.35 5.03 3.87; Si 8.99 7.45 1.32; H 8.08 8.01 2.39"}}, {"copies": 20, "per_nm²": 13.9, "each_further_copy_eV": {"rev-vdW-DF2": -0.07, "r²SCAN+rVV10": 0.06, "optB88-vdW": 0.08, "RPBE": 0.32, "range": "0.39 eV, 294% of their mean size (0.15 eV without RPBE)", "signs": "differ"}, "mean_of_all_copies_eV": {"rev-vdW-DF2": -0.42, "r²SCAN+rVV10": -0.38, "optB88-vdW": -0.28, "RPBE": -0.03}, "in_rev-vdW-DF2": {"copies_by_their_bonds": {"Si to 1 Ti": 8, "Si to 1 Si and 2 Ti": 6, "Si to 2 Si and 3 Ti": 3, "H to 1 Ti; Si to 3 Si and 4 Ti": 1, "H to 1 Ti; Si to 3 Si and 3 Ti": 1, "Si to 3 Si and 3 Ti": 1}, "bonds_to_the_slab_Å": {"H–Ti": "1.98 to 1.99", "Si–Si": "2.51 to 2.93", "Si–Ti": "2.44 to 3.13"}, "to_the_nearest_other_copy_Å": "2.31 to 2.42", "contacts_of_bonding_length_between_copies": {"Si–Si": 30}, "mean_bader_charge_e": -0.2, "work_function_eV": 4.43, "moment_of_the_cell_μB": {"clean": 2.07, "with_it": 1.07}, "largest_move_of_a_slab_atom_Å": 0.6, "the_last_copy_is_bonded": "Si to 1 Ti", "the_last_copy's_wavenumbers_cm-1": "230 289 332 561 581 2032", "structure_Å": "Si -5.45 10.44 2.00; H -4.56 10.11 3.17; Si 6.45 5.25 2.01; H 6.54 6.27 3.11; Si -2.16 11.52 1.36; H -2.16 10.46 2.43; Si -0.84 5.75 2.66; H -0.51 5.10 3.98; Si 3.99 7.84 1.33; H 4.23 6.67 2.27; Si -1.98 4.02 1.35; H -2.00 2.96 2.41; Si 7.59 3.17 2.09; H 8.36 2.74 3.31; Si 0.11 8.99 1.97; H 0.12 9.96 3.13; Si 4.17 11.40 2.44; H 3.90 12.19 3.69; Si 2.66 1.79 2.44; H 2.37 1.65 3.90; Si 4.34 4.15 2.51; H 3.88 4.81 3.78; Si -0.09 1.36 1.95; H -0.01 2.28 3.14; Si 1.34 6.97 2.05; H 2.02 6.61 3.34; Si 2.38 3.79 1.16; H 1.05 4.43 1.85; Si 2.15 10.94 1.22; H 0.90 11.85 1.80; Si 5.39 2.10 2.62; H 5.67 1.46 3.96; Si -1.92 7.78 2.56; H -2.40 8.44 3.82; Si 8.94 7.40 1.30; H 7.98 7.98 2.31; Si -3.50 5.42 2.54; H -3.87 5.28 3.98; Si 5.33 9.41 2.56; H 5.72 8.74 3.85"}}, {"copies": 21, "per_nm²": 14.6, "each_further_copy_eV": {"rev-vdW-DF2": 0.09, "r²SCAN+rVV10": -0.05, "optB88-vdW": 0.31, "RPBE": 0.53, "range": "0.58 eV, 237% of their mean size (0.36 eV without RPBE)", "signs": "differ"}, "mean_of_all_copies_eV": {"rev-vdW-DF2": -0.4, "r²SCAN+rVV10": -0.37, "optB88-vdW": -0.25, "RPBE": 0.0}, "in_rev-vdW-DF2": {"copies_by_their_bonds": {"Si to 1 Ti": 9, "Si to 1 Si and 2 Ti": 6, "Si to 3 Si and 3 Ti": 6}, "bonds_to_the_slab_Å": {"Si–Si": "2.55 to 2.88", "Si–Ti": "2.48 to 2.91"}, "to_the_nearest_other_copy_Å": "2.30 to 2.41", "contacts_of_bonding_length_between_copies": {"Si–Si": 36}, "mean_bader_charge_e": -0.18, "work_function_eV": 4.34, "moment_of_the_cell_μB": {"clean": 2.07, "with_it": 1.09}, "largest_move_of_a_slab_atom_Å": 0.51, "the_last_copy_is_bonded": "Si to 1 Ti", "the_last_copy's_wavenumbers_cm-1": "195 292 305 514 574 2104", "structure_Å": "Si -5.18 10.50 1.98; H -4.33 10.09 3.15; Si 6.50 5.15 1.98; H 6.57 6.09 3.16; Si -2.02 11.44 1.26; H -2.03 10.37 2.33; Si -0.80 5.65 2.52; H -0.48 4.95 3.82; Si 4.43 7.72 1.26; H 4.42 6.65 2.33; Si 10.88 4.00 1.26; H 10.87 2.92 2.33; Si 7.71 3.06 1.98; H 8.56 2.64 3.16; Si 0.06 8.87 1.98; H 0.12 9.81 3.15; Si 10.94 0.20 2.52; H 10.50 0.84 3.82; Si 2.91 1.68 2.45; H 2.60 1.50 3.91; Si 4.49 3.92 2.52; H 4.05 4.56 3.81; Si 0.06 1.43 1.98; H 0.12 2.37 3.16; Si 1.27 6.78 1.98; H 2.11 6.36 3.16; Si 2.45 3.70 1.26; H 1.52 4.23 2.33; Si 8.90 -0.03 1.26; H 7.96 0.51 2.33; Si 5.64 1.93 2.52; H 5.97 1.23 3.82; Si -1.95 7.65 2.52; H -2.40 8.28 3.81; Si -4.00 7.42 1.26; H -4.93 7.95 2.33; Si 9.36 5.40 2.45; H 9.04 5.22 3.91; Si 5.64 9.37 2.52; H 5.97 8.67 3.82; Si 2.91 9.12 2.45; H 2.60 8.94 3.91"}}], "denser_layers": "With 24 copies DFT's relaxations left no such layer: a copy broke up (7 starts). So the last row is where the search ended, and a real layer may saturate before or after it.", "whether_the_methods_agree_on_further_copies": {"margin_eV": 0.05, "on_each_member's_sign": {"agree": 4, "disagree": 4, "too_close_to_tell": 1}, "on_each_pair's_order": {"agree": 23, "disagree": 6, "too_close_to_tell": 7}}, "doubts": ["Some of these results are doubtful; see the notes after them."], "notes_on_the_results": {"doubts": ["The layer of 1 has no spin in r²SCAN+rVV10, which would make the slab a stronger magnet. Its energy includes rev-vdW-DF2's change with spin less the clean slab's, of -0.01 eV.", "The layer of 1 had the program's warning on its electronic state: unconfirmed state.", "The layer of 4 has no spin in r²SCAN+rVV10, which would make the slab a stronger magnet. Its energy includes rev-vdW-DF2's change with spin less the clean slab's, of 0.00 eV.", "The layer of 6 has no spin in r²SCAN+rVV10, which would make the slab a stronger magnet. Its energy includes rev-vdW-DF2's change with spin less the clean slab's, of 0.00 eV.", "The layer of 6 had the program's warning on its electronic state: unconfirmed state.", "The layer of 10 has no spin in r²SCAN+rVV10, which would make the slab a stronger magnet. Its energy includes rev-vdW-DF2's change with spin less the clean slab's, of 0.00 eV.", "The layer of 12 has no spin in r²SCAN+rVV10, which would make the slab a stronger magnet. Its energy includes rev-vdW-DF2's change with spin less the clean slab's, of -0.01 eV.", "The layer of 16 has no spin in r²SCAN+rVV10, which would make the slab a stronger magnet. Its energy includes rev-vdW-DF2's change with spin less the clean slab's, of -0.01 eV.", "The layer of 18 has no spin in r²SCAN+rVV10, which would make the slab a stronger magnet. Its energy includes rev-vdW-DF2's change with spin less the clean slab's, of -0.01 eV.", "The layer of 20 has no spin in r²SCAN+rVV10, which would make the slab a stronger magnet. Its energy includes rev-vdW-DF2's change with spin less the clean slab's, of -0.01 eV.", "The layer of 20 had the program's warning on its electronic state: unconfirmed state.", "The layer of 21 has no spin in r²SCAN+rVV10, which would make the slab a stronger magnet. Its energy includes rev-vdW-DF2's change with spin less the clean slab's, of -0.01 eV."]}, "run_times": ["a search for a fragment's layers with the learned potential PET-MAD (146 atoms): 10,349 s on 16 vCPUs (Intel Xeon).", "anneals by molecular dynamics, and relaxations with a learned potential, and not DFT, 10 runs (92 to 138 atoms): 100 to 139 s each on one shared H100.", "relaxations with a learned potential, and not DFT, 10 runs (92 to 138 atoms): 1 to 3 s each on one shared H100.", "rev-vdW-DF2 relaxation of a slab in our DFT code, 44 runs (90 to 138 atoms): 280 to 1,882 s each on 16 vCPUs (AMD EPYC, Intel Xeon).", "rev-vdW-DF2 single point on a slab in our DFT code, with a search for lower electronic states, 14 runs (90 to 132 atoms): 38 to 9,352 s each on 16 vCPUs (AMD EPYC, Intel Xeon).", "r²SCAN+rVV10 single point on a slab in our DFT code, with a search for lower electronic states, 10 runs (90 to 132 atoms): 167 to 460 s each on 16 vCPUs (AMD EPYC, Intel Xeon).", "optB88-vdW single point on a slab in our DFT code, with a search for lower electronic states, 3 runs (90 to 98 atoms): 565 to 1,315 s each on 16 vCPUs (AMD EPYC).", "RPBE single point on a slab in our DFT code, with a search for lower electronic states, 3 runs (90 to 98 atoms): 1,175 to 1,874 s each on 16 vCPUs (AMD EPYC, Intel Xeon).", "rev-vdW-DF2 force constants of an adsorbate by finite differences in our DFT code, 9 runs (92 to 132 atoms): 439 to 1,356 s each on 16 vCPUs (AMD EPYC, Intel Xeon).", "rev-vdW-DF2 single point on a slab in our DFT code, with a search for lower electronic states, 7 runs (102 to 132 atoms): 529 to 1,582 s each on 32 vCPUs (AMD EPYC, Intel Xeon).", "optB88-vdW single point on a slab in our DFT code, with a search for lower electronic states, 7 runs (102 to 132 atoms): 333 to 1,579 s each on 32 vCPUs (AMD EPYC, Intel Xeon).", "RPBE single point on a slab in our DFT code, with a search for lower electronic states, 7 runs (102 to 132 atoms): 272 to 1,484 s each on 32 vCPUs (AMD EPYC, Intel Xeon)."]}